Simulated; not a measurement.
{"formula": "BaSrZn2", "space_group": "P4/mmm", "property": "optical response and colour of a metal", "method": {"name": "r²SCAN", "program": "dft", "known_error": "In our tests on 21 metals, its reflectance near 633 nm missed the measured one by 4 percentage points in the median, but by 19 to 28 in copper, TiN and AuAl₂, and in an earlier test by 38 in VN."}, "notes": ["The spectrum is that of independent particles, without local fields or spin–orbit coupling. The free electrons' damping isn't calculated, but taken as 0.1 eV. The transitions between bands are smeared by 0.1 eV, and their lifetimes, which would smooth peaks and dips, are left out.", "A reflectance is a flat surface's at normal incidence, and the colour is that of its mirror reflection in daylight. They and ε are means over polarisations. The film is free-standing and has that mean ε, and the sunlight is AM1.5G. The sphere is far smaller than the wavelength, and a value for a range is a mean over photon energy. The dip is the lowest clear local minimum from 390 to 750 nm, and its place is only rough.", "The lowest plasmon is taken as the first energy at which ε₁ rises through zero with an ε₂ under 2, or under 5 if that zero is sharp. The strongest peak of energy loss can lie far higher. Over 8 eV ε₁ often grazes zero, so the plasmon can be many eV wide, and another zero could have counted. Its energy hasn't been tested against measurement."], "structure": {"cell": {"a": 5.638, "c": 3.975}, "sites": [["Ba", "1a", 0, 0, 0], ["Sr", "1c", 0.5, 0.5, 0], ["Zn", "2e", 0, 0.5, 0.5]], "relaxed_in": "r²SCAN", "starting_structure": "a calculated one from the Alexandria database"}, "values": {"unscreened_plasma_energy_of_free_electrons_eV": 4.51, "least_unscreened_plasma_energy_over_polarisations_eV": 4.38, "polarisation_of_plasmon_and_onset": "none, as they are those of the mean ε", "lowest_plasmon_eV": 8.86, "interband_onset_eV": null, "reflectance_percent": {"450 nm": 65, "550 nm": 62, "633 nm": 61, "650 nm": 61}, "permittivity_at_633_nm": {"ε1": -7.3, "ε2": 12}, "dip_in_reflectance": {"wavelength_nm": 650, "reflectance_percent": 61}, "interband_ε2": {"0.5 eV": 54, "0.75 eV": 38, "1 eV": 29, "1.25 eV": 18, "1.5 eV": 14, "2 eV": 11, "3 eV": 3.4, "5 eV": 3.5}, "plasmonic_quality_−ε1/ε2_at_633_nm": 0.62, "colour_CIELAB": {"L*": 83, "a*": 0, "b*": -2, "C*": 2}, "sunlight_absorbed_by_an_opaque_piece_percent": 33, "daylight_through_a_10_nm_film_percent": 37, "width_of_hyperbolic_range_eV": 0.0, "absorption_of_a_small_sphere_in_water_um2_per_um3": {"400 to 700 nm": 37, "700 to 1350 nm": 6.4}, "mean_interband_ε2_from_800_to_2500_nm": 28}, "ground_state": {"method": "r²SCAN", "program": "dft", "energy_above_hull_meV_per_atom": 58, "magnetic_order": "none"}, "notes_on_the_results": {"notes": ["The free electrons' plasma energy is 4.51 eV (4.4 across c and 4.8 along c). The mean ε₁ first rises through zero at 3.76 eV, but with an ε₂ of 3.7 that is too damped to count as a plasmon. With such a loss a zero counts only if its width is under a fifth of its energy, and this one's width is more than that energy. The lowest zero that is sharp, or has little loss, is the plasmon at 8.86 eV.", "Up to 8 eV, the mean ε₂ of the transitions between bands has a local peak of 6.0 at 4.5 eV. It is already over 1 at 0.3 eV, the lowest energy that is looked at, so no onset is given. A clear window, in which it stays under 1 just above the plasmon, is looked for only where the plasmon lies under 5 eV.", "Between 0.5 and 5 eV, a small sphere of it in water absorbs with its most prominent peak at 3.16 eV, where its cross-section for each volume is 117 μm² per μm³ and ε is −3.3 + 2.6i for the polarisation that absorbs most. By 5 eV that cross-section has risen further, to 144. The sphere's plasmon needs ε₁ near −3.5 and a small ε₂.", "From 3.84 eV to 4.26 eV, ε₁ is negative for one polarisation and positive for another, and that is the widest of several such stretches. But to count as hyperbolic it has to be larger in size than ε₂ in both, and no such range is 0.05 eV wide. Within that stretch it comes nearest at 4.21 eV, where ε is 0.35 + 5.3i across c and −0.34 + 5.1i along c.", "The remaining notes are on the crystal's structure and ground state.", "The crystal lies 58 meV per atom above another structure of this formula, one from Alexandria in space group R3m."]}, "run_times": {"this_property": ["r²SCAN single point with independent-particle optics (4 atoms, 448 k-points, 112-point k-mesh for the optics, 69 bands, k·p interpolation between the k-points): 40 s on 4 vCPUs (Intel Xeon)."]}}